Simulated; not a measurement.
{"formula": "La6MoO12", "space_group": "R-3", "property": "lattice thermal conductivity", "of": {"temperature_K": 300}, "method": {"name": "the phonons' Boltzmann equation with three-phonon, four-phonon and isotope scattering, and wave-like tunnelling between branches, on forces from r²SCAN", "program": "The DFT code, phono3py 4.13 and FourPhonon 1.3, with our own scripts for the force constants", "known_error": "In our test of r²SCAN near 300 K on 44 crystals that are bonded in three dimensions, it lay typically 13% above single crystals' measured values and 50% above polycrystals', and one in ten was off by a factor of 2."}, "notes": ["The crystal is taken as perfectly ordered, and any mixing of its elements on one kind of site, as in a solid solution, would usually lower the conductivity, and greatly if their masses differ widely.", "The conductivity is a mean over directions, for the perfect lattice as it is at 0 K, whether or not that survives to this temperature.", "The force constants were fitted to the forces in 74 randomly displaced supercells, with Born charges found by perturbation theory with r²SCAN.", "The strongest bonds set the cubic forces' share, which says little of a loosely held atom.", "The carriers' medians are weighted by the heat that each mode carries, and that of the free path needn't be the product of the other two. These medians follow whichever modes still carry the heat, so more scattering can raise them.", "Branches are counted from the lowest at each wavevector.", "The phonons' mesh has 375 wavevectors, and a listed mode's share of the heat is that of all its equivalent wavevectors together. The modes nearest Γ also stand for the longer waves that the mesh misses, so their shares, and those of the lowest frequencies, depend on the mesh.", "Tunnelling between branches is in the conductivity, and is left out of the shares of the heat and of the medians.", "The grains' walls are taken to scatter every phonon. The values by axis within one grain have the bulk crystal's tunnelling.", "Wavevectors q are in the reciprocal axes of the conventional cell.", "The remaining notes are on the crystal's structure and ground state.", "The gap in r²SCAN is typically 20 to 30% too narrow, by our tests."], "structure": {"cell": {"a": 10.294, "c": 9.939}, "sites": [["La", "18f", 0.0482, 0.2566, 0.6486], ["Mo", "3a", 0, 0, 0], ["O", "18f", 0.0375, 0.2277, 0.4046], ["O", "18f", 0.0403, 0.1754, 0.8939]], "relaxed_in": "r²SCAN", "starting_structure": "a calculated one from the Alexandria database"}, "values": {"conductivity_W_per_m_K": 3.1, "conductivity_by_axis_W_per_m_K": {"a": 2.8, "b": 2.8, "c": 3.7}, "isotopically_pure_conductivity_W_per_m_K": 3.1, "conductivity_in_100_nm_grains_W_per_m_K": 2.2, "conductivity_by_axis_within_one_100_nm_grain_W_per_m_K": {"a": 2.1, "b": 2.1, "c": 2.5}, "frequency_below_which_heat_is_carried_in_100_nm_grains_cm-1": {"50%": 57, "90%": 156}, "percent_of_heat_by_the_lowest_three_branches_in_100_nm_grains": 67, "lattice_thermal_diffusivity_mm2_per_s": 1.4, "isochoric_heat_capacity_MJ_per_m3_K": 2.16, "heat_carriers": {"median_free_path_nm": 42, "median_speed_km_per_s": 2.7, "median_lifetime_ps": 12, "percent_of_heat_capacity_that_carries_half_the_heat": 0.49}, "frequency_below_which_heat_is_carried_cm-1": {"50%": 46, "90%": 131}, "percent_of_heat_by_frequency_cm-1": {"0 to 25": 17, "25 to 50": 35, "50 to 75": 24, "75 to 100": 7, "100 to 125": 6, "125 to 150": 4, "150 to 175": 2, "175 to 200": 1, "200 to 225": 1, "over 225": 4}, "percent_of_heat_by_branch": {"1": 28, "2": 28, "3": 22, "4": 3, "5": 2, "6": 1, "7 to 57": 17}, "modes_that_carry_the_most_heat": [{"branch": 3, "at": "q = (1/5, 0, 0)", "equivalent_wavevectors": 6, "frequency_cm-1": 43, "speed_km_per_s": 5.5, "lifetime_ps": 13, "percent_of_heat": 5.9}, {"branch": 1, "at": "q = (1/5, 0, 0)", "equivalent_wavevectors": 6, "frequency_cm-1": 21, "speed_km_per_s": 2.7, "lifetime_ps": 44, "percent_of_heat": 5.0}, {"branch": 2, "at": "q = (1/5, 0, 0)", "equivalent_wavevectors": 6, "frequency_cm-1": 22, "speed_km_per_s": 2.8, "lifetime_ps": 37, "percent_of_heat": 4.5}, {"branch": 3, "at": "q = (0, 1/5, 1/5)", "equivalent_wavevectors": 6, "frequency_cm-1": 57, "speed_km_per_s": 5.3, "lifetime_ps": 12, "percent_of_heat": 4.3}, {"branch": 3, "at": "q = (0, 0, 1/5)", "equivalent_wavevectors": 2, "frequency_cm-1": 39, "speed_km_per_s": 5.7, "lifetime_ps": 25, "percent_of_heat": 4.0}, {"branch": 3, "at": "q = (1/5, 0, 1/5)", "equivalent_wavevectors": 6, "frequency_cm-1": 56, "speed_km_per_s": 5.1, "lifetime_ps": 12, "percent_of_heat": 3.8}, {"branch": 1, "at": "q = (0, 0, 1/5)", "equivalent_wavevectors": 2, "frequency_cm-1": 20, "speed_km_per_s": 2.9, "lifetime_ps": 87, "percent_of_heat": 3.6}, {"branch": 2, "at": "q = (0, 0, 1/5)", "equivalent_wavevectors": 2, "frequency_cm-1": 20, "speed_km_per_s": 2.9, "lifetime_ps": 87, "percent_of_heat": 3.6}], "heat_capacity_weighted_anharmonic_linewidth_percent_of_frequency": 3.3, "cubic_forces_at_classical_thermal_displacements_percent_of_harmonic": 15, "four_phonon_percent_of_heat_carrying_phonons_scattering": 6, "tunnelling_percent_of_conductivity": 14}, "ground_state": {"method": "r²SCAN", "program": "dft", "energy_above_hull_meV_per_atom": 8, "magnetic_order": "none"}, "notes_on_the_results": {"notes": ["The conductivity would be 5% higher without four-phonon scattering, and unchanged in the relaxation-time approximation.", "Our own correction for the longest sound waves, which phono3py's mesh samples poorly, gives 15% of the conductivity.", "Tunnelling isn't calculated again for the mean values without four-phonon scattering, with one isotope of each element and in grains, but is held at 0.44 W/(m K).", "By the fitted force constants, the lowest optical mode at Γ is 85 cm⁻¹, moving the atoms mostly perpendicular to c, with 95% of its kinetic energy on La; and the lowest mode of the waves that double the cell, at q = (0, 1/2, 1), is 64 cm⁻¹, moving the atoms mostly perpendicular to c, with 89% of its kinetic energy on La and 11% on O.", "A separate calculation of its harmonic spectrum, by frozen waves, found no imaginary mode at its own wavevectors."]}, "run_times": {"this_property": ["Drawing of randomly displaced supercells: 2 s on 4 vCPUs (AMD EPYC).", "r²SCAN single point, 64 runs: from 9 s (95 atoms, 2 k-points) to 54 s (95 atoms, 2×2×2 k-mesh) on 16 vCPUs (AMD EPYC), summing to 20 min.", "r²SCAN single point, 14 runs (57 atoms, 4 k-points): 19 to 30 s each on 4 vCPUs (AMD EPYC), summing to 5.6 min.", "r²SCAN DFPT permittivity and Born charges with their ground state (19 atoms, 54 k-points, further k-points of its own for the field's response): 15 s on 16 vCPUs (AMD EPYC).", "phono3py and FourPhonon, phonon Boltzmann transport with three-phonon scattering and randomly sampled four-phonon processes, after a fit of force constants to given forces (19 atoms, 375 three-phonon q-points): 3.4 min on 16 vCPUs (AMD EPYC).", "Together these used 6.7 vCPU-hours."]}}